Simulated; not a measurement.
{"formula": "CrPdAl2", "space_group": "P4/mmm", "property": "magnetocrystalline anisotropy and orbital moments", "method": {"name": "r²SCAN with spin–orbit coupling, in the projected form, by second variation, summed by tetrahedra", "program": "dft", "known_error": "On 20 ferromagnetic metals in our tests, given their measured structures and orders, it had the measured easy direction for 16 and the anisotropy constant within a factor of two for 10, but another order can reverse its sign. r²SCAN has no unique form for spins that can tilt. On 60 random magnets with small cells, in the DFT code but with smearing, older PAW data and coarser k-meshes, the spin–orbit part in its multicollinear form, which we trust less, differed from the projected form's by a median of 21%, and had the other sign for 6. In the projected form, second variation came within 10% of self-consistent runs for 56 of the 58 of those that had both."}, "notes": ["The anisotropy is for 0 K, and includes the dipolar energy. We haven't tested the orbital moments against measurements.", "The remaining notes are on the crystal's structure and ground state.", "r²SCAN puts the magnetic metals Cr, Fe and Co too low in energy beside many of their compounds, so one that has been made can seem unstable, most of all where that element is among its competing phases.", "r²SCAN can give a metal moments that are too large, or that the real one lacks, and can choose the wrong order."], "structure": {"cell": {"a": 4.372, "c": 3.004}, "sites": [["Cr", "1a", 0, 0, 0], ["Pd", "1c", 0.5, 0.5, 0], ["Al", "2e", 0, 0.5, 0.5]], "relaxed_in": "r²SCAN", "starting_structure": "a calculated one from the Alexandria database"}, "values": {"anisotropy_constant_MJ_per_m3": 0.18, "anisotropy_energy_meV_per_magnetic_atom": 0.066, "easy_axis": "c", "direction_is_clear_of_the_k_point_error": true, "orbital_moments_μB": {"spins along c": {"Cr": -0.006, "Pd": 0.012}, "spins along a": {"Cr": -0.007, "Pd": 0.01}}}, "ground_state": {"method": "r²SCAN", "program": "dft", "energy_above_hull_meV_per_atom": 77, "magnetic_order": "antiferromagnetic"}, "notes_on_the_results": {"notes": ["In the calculated order, spins are opposed in all of the Cr–Cr pairs at 3.00 Å. The real crystal's pattern can be another.", "Spin–orbit coupling is added to the collinear state by second variation. In r²SCAN the spin moments within atomic spheres are Cr ±3.17, Pd ±0.12 μB.", "The easy axis is c. Spins at right angles to it, along a, cost 0.066 meV per magnetic atom more, so K = 0.185 MJ/m³, to within about 0.026 from the k-points and how they are summed.", "In meV per magnetic atom, the energy along a less that along c is made of +0.148 from spin–orbit coupling in second variation with smearing, +0.001 from removing the smearing and −0.083 from the dipolar fields between the atoms (without a sample's shape). Half the change in each element's spin–orbit energy is Cr +0.031, Pd +0.122, Al −0.010. That splits what two elements cause together equally between them, and would add up to the first part if second order were exact.", "Orbital moments are means over a site's atoms, projected on orthogonalised (Löwdin) atomic orbitals, in second variation, and positive where parallel to the atom's spin.", "The dipolar part is summed over the spin density of the run without spin–orbit coupling. It leaves out each atom's field on itself, taking an atom to be all the points that lie nearest to it.", "In its projected form, r²SCAN sees the spin density only along the direction that is being tested, so a tilt of the spins away from that direction has no exchange field.", "The finest k-mesh has 3,456 points. The directions' energies are summed on it by tetrahedra, which have no smearing but converge more slowly with the k-mesh. The density, the spin and orbital moments and the elements' shares have a Gaussian smearing of 0.1 eV. The PAW data and the cutoff, of 528 eV, are the defaults of the DFT code."]}, "run_times": {"this_property": ["r²SCAN single point (8 atoms, 432 k-points, spin-polarised): 16 s on 4 vCPUs (Intel Xeon).", "NumPy and SciPy, dipolar sum over the spin density: 4 s on 4 vCPUs (Intel Xeon).", "r²SCAN single point with force-theorem magnetic anisotropy, continued from the converged state (8 atoms, 432 k-points, 3,456-point k-mesh for the non-self-consistent bands, spin-polarised): 3.6 min on 4 vCPUs (Intel Xeon).", "Together these used 16 vCPU-minutes."]}}